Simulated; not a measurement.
{"formula": "CaIrO3", "space_group": "R-3", "property": "orbital make-up of the electronic states", "method": {"name": "r²SCAN, with Löwdin's projections of the states", "program": "our DFT code", "known_error": "In our tests on 61 crystals, our DFT code and VASP agreed within 0.05 eV on a centre and 1 point on a share nine times in ten, but another choice of orbitals often changes a share by 10 to 60% of itself, and typically moves a centre by 0.1 eV, or by 0.3 for an early metal's d and 0.7 for a metal's p."}, "notes": ["Our DFT code projects the states on free atoms' orbitals, made orthogonal by Löwdin's method, and our own script averages over energy, so counts and shares are approximate.", "A shell's centre is the mean energy of the middle 80% of its filled states, over all its element's atoms, and its marks are the means around their 10% and 90% points. Its count includes its share of the bonds, so a formally empty shell has one too.", "What a shell has below the lowest energy that is counted, as in the 2s bands of N, O and F, is left out, so its count can be short.", "Energies are from the Fermi level, and states are counted down to −12 eV. A shell may have gaps between its marks, so its centre is a mean and needn't be a level. Weight in a distant band can pull a mark far out, and the centre too.", "Densities of states are of both spins, and are converged to about 5%, except beside narrow peaks and in dips. Those at the Fermi level are averaged over about 0.1 eV, so beside a steep edge they take in its tail.", "The rest of the states lies in shells that aren't named, such as most elements' outer s, or in no orbital, as between the atoms. Most metals' empty p shells aren't projected on, so their neighbours' counts and shares take in part of that weight.", "The empty d shell of Ca is projected on for the shares, and not for the counts.", "The d shell of Ca is wide enough to take in part of the neighbours' states, so its weight at the Fermi level can be too high.", "These states are calculated without spin–orbit coupling, which would split Ir 5d.", "The remaining notes are on the crystal's structure and ground state.", "Without a U, r²SCAN can turn an insulating oxide or halide with moments into a metal.", "The magnetic orders were compared without spin–orbit coupling, which is strong on Ir, and can change which is lowest.", "r²SCAN can give a metal moments that are too large, or that the real one lacks, and can choose the wrong order."], "caution": "The crystal's structure or ground state is in some doubt; see the notes after the results.", "structure": {"cell": {"a": 5.456, "c": 14.7}, "sites": [["Ca", "6c", 0, 0, 0.1366], ["Ir", "6c", 0, 0, 0.3386], ["O", "18f", 0.014, 0.384, 0.9271]], "relaxed_in": "r²SCAN", "starting_structure": "a calculated one from the Open Quantum Materials Database"}, "values": {"filled_shells": {"Ir 5d": {"electrons_per_atom": 6.7, "centre_eV": -3.47, "lower_mark_eV": -7.1, "upper_mark_eV": -0.4}, "O 2p": {"electrons_per_atom": 5.0, "centre_eV": -4.6, "lower_mark_eV": -7.0, "upper_mark_eV": -1.9}}, "states_at_the_fermi_level_per_eV_per_atom": 0.079, "mean_states_per_eV_per_atom_in_ranges_from_the_fermi_level": {"−1.5 to 0 eV": 0.59, "−0.3 to 0 eV": 0.4, "0 to 0.3 eV": 0.29, "0 to 1.5 eV": 0.13}, "shares_at_the_fermi_level_percent": {"Ir 5d": 62, "O 2p": 34, "Ca 3d": 2, "the rest": 2}, "states_at_the_fermi_level_per_eV_per_atom_of_its_element": {"Ca 3d": 0.009, "Ir 5d": 0.24, "O 2p": 0.045}}, "ground_state": {"method": "r²SCAN", "program": "our DFT code", "energy_above_hull_meV_per_atom": 110, "magnetic_order": "antiferromagnetic", "kind_of_order_is_decided_in_this_method": false}, "notes_on_the_results": {"notes": ["Within 1.5 eV of the Fermi level the density of states, per eV and atom and averaged over about 0.1 eV, is highest (1.04) at −0.60 eV. It stays above half of that from −0.78 to −0.18 eV. Within 1.5 eV of the Fermi level it is lowest (0.000) at +1.45 eV.", "The remaining notes are on the crystal's structure and ground state.", "The crystal lies 110 meV per atom above another structure of this formula, a measured one (COD 9010357) in space group Cmcm.", "The magnetic order is undecided, since the lowest states are too close to rank with confidence.", "The Ir ions lie on a symmetry axis and, by a rough count from the net moment, may have their d level partly filled, and no run started from a Jahn–Teller distortion that alternates from ion to ion. So r²SCAN could have missed a gap that needs such a distortion, or an order of the orbitals or charges.", "Spin–orbit coupling takes the ground state's density of states at the Fermi level from 0.08 to 0.19 per eV per atom."]}, "run_times": {"this_property": ["Our DFT code, r²SCAN single point with density of states, 2 runs (20 atoms, 8×8×8 k-mesh, 14×14×14 k-mesh for the density of states, spin-polarised): 80 s to 1.7 min each on 16 vCPUs (AMD EPYC).", "Of these, the runs added for the analysis of the shells (methods run: r²SCAN) used 27 vCPU-minutes.", "Of these, the runs added for the analysis of the Fermi level (methods run: r²SCAN) used 21 vCPU-minutes.", "A calculation may also rest on runs that weren't added for it."]}}